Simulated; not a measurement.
{"formula": "SrSO4", "space_group": "Pnma", "property": "point defect", "of": {"defect": "O vacancy", "site": ["O", "8d", 0.0781, 0.0249, 0.8104]}, "method": {"name": "r²SCAN supercell at one k-point, searched from several starting structures in PBEsol, corrected for its size, and set against HSE06's band edges", "program": "VASP 6.6.1, with our DFT code for the band edges and the permittivity, and pydefect 0.10.1 for the correction", "known_error": "Seven anion vacancies' levels were 0.6 eV from measured ones on average; formation energies were 0.5 eV off for Schottky and Frenkel pairs, nearly all in halides, and a like calculation of neutral oxygen vacancies was 0.8 eV off."}, "notes": ["The remaining notes are on the crystal's structure and ground state.", "The gap in r²SCAN is typically 20 to 30% too narrow, by our tests."], "caution": "Some of these results are doubtful; see the notes after them.", "structure": {"cell": {"a": 8.361, "b": 5.353, "c": 6.883}, "sites": [["Sr", "4c", 0.1838, 0.25, 0.1572], ["S", "4c", 0.0629, 0.25, 0.6842], ["O", "4c", 0.1952, 0.25, 0.542], ["O", "4c", 0.4057, 0.25, 0.9095], ["O", "8d", 0.0781, 0.0249, 0.8104]], "relaxed_in": "r²SCAN", "starting_structure": "a measured one from the Crystallography Open Database"}, "values": {"host_band_gap_eV": 8.09, "stable_charges": null, "transition_levels": [{"charges": "+2/+1", "above_valence_band_eV": null, "below_conduction_band_eV": null}, {"charges": "+1/0", "above_valence_band_eV": null, "below_conduction_band_eV": null}], "formation_energy_with_fermi_level_at_valence_band_top_eV": {"+2": -3.69, "+1": null, "0": 0.86}, "formation_energy_with_fermi_level_in_mid_gap_eV": 0.86, "growth_for_these_energies": {"favours_the_defect": "most", "chemical_potentials_from_elements_at_0_K_eV": {"O": -2.4}, "in_equilibrium_with": ["solid SrS from the Materials Project"]}, "opposite_growth": {"chemical_potentials_from_elements_at_0_K_eV": {"O": -1.1}, "in_equilibrium_with": ["O₂ gas at 1000 K and 1 bar"], "adds_to_formation_energy_eV": 1.3}, "unpaired_electrons": {"+2": 0, "+1": 1, "0": 0}}, "ground_state": {"method": "r²SCAN", "program": "our DFT code", "energy_above_hull_meV_per_atom": 0, "magnetic_order": "none"}, "notes_on_the_results": {"notes": ["Charges from +2 to 0 were calculated, in a supercell of 96 atoms whose images lie 10.8 Å apart. There, at one mean-value k-point, away from Γ, VASP relaxed seven defect structures with PBEsol, and then, with r²SCAN, the best at each charge that the defect held. A relaxation stops, often at its first step in the second functional, once it is predicted to gain under 4 meV more in the first or 8 meV in the second, and that gain is counted. One that runs out of steps may have up to 50 meV left. The size correction (after Kumagai and Oba) uses a static permittivity of 8 to 38 by axis. Of three sites it is on the one that is lowest at a charge of +2, by 0.08 and 0.09 eV in PBEsol. Its other charges were started only there, and on another site its levels may differ.", "Aligned by the mean electrostatic potential, HSE06's valence-band top lies 0.84 eV below r²SCAN's, and its conduction-band bottom 0.30 eV above r²SCAN's, whose gap is 6.96 eV with the supercell's settings. Unless it is said below, a deep level stays put while those edges move, so its depth changes by that edge's shift.", "At a charge of +2, its nearest S (at first 1.49 Å away) moves about 0.75 Å outwards. At a charge of 0, its nearest S (at first 1.49 Å away) moves about 0.25 Å inwards. At a charge of +1 the defect has the localised electron. 28% of its orbital is on one S, with 61% in all on four O nearby. The S's 4 bonds to O, of 1.43 to 1.70 Å, lengthen by between 0.02 and 0.77 Å. At one O, the angle between its two bonds closes from 145° to 121°. A bond breaks between one O and one S, which part from 1.70 to 2.47 Å.", "The following capture's numbers are only for information, and aren't settled, since the energy of one of its two charges isn't. At a charge of +1 the defect can capture a hole from the valence-band top, which frees 2.21 eV. The atoms then move, by 5.7 amu^½ Å in mass-weighted distance, and give 2.06 eV to phonons, so the emission peaks at 0.15 eV. Of that relaxation, 0.48 eV is the correction for the cell's size, mostly for the ions' polarisation beyond it. The motion and its forces are only those within the cell. By the forces that set off that motion, the phonons' mean energy is 39 meV, and so the Huang–Rhys factor is 52. That makes the band 0.67 eV wide at half its height in the cold, and 0.84 eV at 300 K. The two states' parabolas cross 0.00 eV up, which is the classical barrier to capture without light. Any error in HSE06's gap passes into these energies.", "No run was made at a negative charge, since the search stops where PBEsol shows no level of the defect's own for more electrons, so such a state isn't ruled out. Not every starting structure settled in the search for a distortion that traps an electron at a charge of +2, so a lower state at a charge of +1 may have been missed.", "At a charge of +1 the electron is loosely trapped. In our tests such ones came out up to 1.1 eV deeper than in HSE06, so that charge's energy and levels aren't settled.", "These numbers aren't settled, and are only for information. The charges that came out stable are +2, +1 and 0. With the Fermi level at the valence-band top, the formation energy came out at −1.48 eV at a charge of +1. A localised carrier's energy is from an orbital of the distorted cell without it, and moves with its band edge from r²SCAN to HSE06. Counted from the valence-band top, the runs put the level (+2/+1) at 2.21 eV and the level (+1/0) at 2.34 eV.", "O₂ is taken as no richer than at 1000 K and 1 bar, and all else is at 0 K. With the Fermi level less than 1.85 eV above the valence-band top its energy is below zero, so it would form until it had pushed the Fermi level back.", "HSE06 often makes so wide a gap too narrow, by a few tenths of an eV or, in the widest, by over 2 eV, so levels may lie further from one edge or both than is given, and one just inside the true gap may be missed. The edges' error also passes into the formation energies of charged states, and of those with a shallow or localised carrier.", "Another form of this crystal is 2 meV per atom lower, so this one may be unstable to a distortion that this supercell can't hold."]}, "run_times": {"this_property": ["Our DFT code, r²SCAN single point (24 atoms, 36 k-points): 10 s on 4 vCPUs (AMD EPYC).", "Our DFT code, HSE06 single point with band energies (24 atoms, 24 k-points, bands at 3 k-points): 70 s on 16 vCPUs (AMD EPYC).", "Our DFT code, r²SCAN single point with band energies (24 atoms, 90 k-points, bands at 4 k-points): 19 s on 4 vCPUs (AMD EPYC).", "Our DFT code, r²SCAN DFPT Γ-point phonons, permittivity and Born charges with their ground state (24 atoms, 36 k-points, further k-points of its own for the field's response): 47 s on 16 vCPUs (AMD EPYC).", "pydefect, finite-size charge corrections, 14 runs: 2 to 8 s each on 4 vCPUs (AMD EPYC), summing to 49 s.", "Its runs, timed or not, include those on the perfect crystal, and any on an element, but not those behind its hull of competing phases."]}}